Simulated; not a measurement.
{"formula": "FeCo3", "space_group": "Imma", "property": "electric field gradients and quadrupole couplings", "method": {"name": "r²SCAN", "program": "dft", "known_error": "In our tests on 74 crystals, none a known magnet or with a U, 83 quadrupole couplings lay typically 10% from the measured ones, but small ones can be far off, and in four salts with nearly degenerate d orbitals Fe's Mössbauer splittings were mostly 1.6 to 3 times too large."}, "notes": ["The gradients are for atoms at rest. Vzz is the tensor's principal value of largest size. A coupling is the size of eQVzz/h, for the isotope's tabulated quadrupole moment Q (Stone, IAEA, INDC(NDS)-0833, 2021). A site's number counts its element's sites in the structure's order.", "The gradients are those of the magnetic state, whose order, uneven filling of the orbitals or slight distortion can give a site a gradient or an asymmetry that the structure's symmetry forbids. Where it makes a site's atoms differ, the largest is given. An NQR line leaves out the hyperfine field of that order, which would split it.", "The remaining notes are on the crystal's structure and ground state.", "r²SCAN puts the magnetic metals Cr, Fe and Co too low in energy beside many of their compounds, so one that has been made can seem unstable, most of all where that element is among its competing phases.", "r²SCAN can give a metal moments that are too large, or that the real one lacks, and can choose the wrong order."], "caution": "Some of these results are doubtful; see the notes after them.", "structure": {"cell": {"a": 2.815, "b": 3.988, "c": 15.935}, "sites": [["Fe", "4e", 0, 0.25, 0.0629], ["Co", "4e", 0, 0.25, 0.3138], ["Co", "4e", 0, 0.25, 0.5628], ["Co", "4e", 0, 0.25, 0.8106]], "relaxed_in": "r²SCAN", "starting_structure": "a calculated one from the Alexandria database"}, "values": {"sites": {"Fe": {"Vzz_1e21_V_per_m2": 0.83, "asymmetry": 0.13}, "Co1": {"Vzz_1e21_V_per_m2": 1.28, "asymmetry": 0.6, "Vzz_axis": "along b", "isotope": "59Co", "quadrupole_coupling_size_MHz": 13.0, "highest_NQR_line_MHz": 2.69}, "Co2": {"Vzz_1e21_V_per_m2": 0.33, "asymmetry": 0.02, "Vzz_axis": "along c", "isotope": "59Co", "quadrupole_coupling_size_MHz": 3.31, "highest_NQR_line_MHz": 0.709}, "Co3": {"Vzz_1e21_V_per_m2": -0.66, "asymmetry": 0.01, "Vzz_axis": "along b", "isotope": "59Co", "quadrupole_coupling_size_MHz": 6.7, "highest_NQR_line_MHz": 1.44}}}, "ground_state": {"method": "r²SCAN", "program": "dft", "energy_above_hull_meV_per_atom": 3, "magnetic_order": "ferromagnetic"}, "notes_on_the_results": {"notes": ["At Co2, a coarser mesh of k-points changes the gradient by 8%.", "By Löwdin's projections, Co1's d orbitals hold 7.75 electrons, and dxy + dx²−y² − (dxz + dyz)/2 − dz² is +0.05, with z along the axis of Vzz; Co2's d orbitals hold 7.78 electrons, and dxy + dx²−y² − (dxz + dyz)/2 − dz² is +0.01, with z along the axis of Vzz; Co3's d orbitals hold 7.70 electrons, and dxy + dx²−y² − (dxz + dyz)/2 − dz² is −0.02, with z along the axis of Vzz. These counts move charge from anions to cations, so they compare only between sites with like neighbours, and to about 0.03 electron. A positive imbalance makes Vzz more positive, but uneven p orbitals, which aren't counted, often outweigh it.", "At Fe, a coarser mesh of k-points may change the gradient by up to a quarter, or by 0.04 × 10²¹ V/m² where it is small."]}, "run_times": {"this_property": ["r²SCAN single point with electric field gradients, 2 runs (8 atoms, spin-polarised): 74 s (2,160 k-points) and 2.1 min (5,145 k-points) on 16 vCPUs (AMD EPYC).", "r²SCAN single point (8 atoms, 1,200 k-points, spin-polarised): 47 s on 16 vCPUs (AMD EPYC).", "Together these used 67 vCPU-minutes."]}}